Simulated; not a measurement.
{"material": "amorphous Al₀.₆Si₀.₄O₁.₇ on SiGe", "family": "amorphous insulators on silicon, germanium and other cubic channels", "design": {"channel": "SiGe", "host": "Al", "guest": "Si", "share": 0.4, "nitrogen": 0}, "what": "band alignment of amorphous Al₀.₆Si₀.₄O₁.₇ and SiGe(001), as the mean of 10 stacks", "method": "A stack is periodic, with two abrupt interfaces on SiGe(001), and has no native oxide, interlayer, hydrogen or fixed charge. The insulator has just enough extra anions to take the electrons of the faces' cut bonds. The channel is an unstrained, ordered cell of eight atoms, and not a random alloy. The insulator was melted and quenched between the faces by the learned potential PET-MAD, with every mass set to 25 u, under restraints that keep the channel whole, its back bonds free of anions, the anions apart and the film unpolarised. Then r²SCAN relaxed it for up to about eight steps at one k-point, with the channel's inner planes held, and lined up the two sides by the potentials at their atoms. The insulator's edges are medians over 6 cells of the glass alone, which PET-MAD quenched and r²SCAN relaxed. They are from PBE0 with 1/ε∞ of exact exchange, in one snapshot of PET-MAD's zero-point and 300 K vibrations. The channel's edges are HSE06's at r²SCAN's lattice, with the valence edge raised as spin–orbit coupling raises r²SCAN's. The code is our DFT code, but for the channel's lattice and spin–orbit shift and the glass's ε∞, which are VASP's. The optical permittivity is from r²SCAN in VASP.", "check_against_measurements": {"summary": "This method failed its check, against internal photoemission from one group on 12 channels and photoemission from seven groups on silicon. Between channels, a change in the insulator's conduction edge over the channel's valence edge was 0.68 eV off (root mean square), where 0.5 was allowed and predicting no change gives 0.70. A change of insulator was 0.69 eV off for electrons, against 0.64, and 0.87 for holes, against 0.92. Without silica, both were about twice as far off as predicting no change. Against internal photoemission, the conduction edges of insulators other than silica lay 0.5 eV too low on silicon, on average, and 0.5 eV too high on germanium. Barriers for holes were 0.7 eV too high on average, and Al₂O₃'s and HfO₂'s on silicon 0.9 to 2.3 eV too high. Nine of the alloy channels weren't compared, SiGe among them. The channel's gap, which the barrier for electrons subtracts, is unchecked, as are the density, the permittivity and the bonds.", "properties": {}}, "caveats": ["The potential feels no long-range field, and it sets where the ions near the interface end up, and so the interface's dipole. Melting eight pairs again in r²SCAN moved their mean barriers by up to 0.7 eV, and the standard errors leave that out.", "A stack has a gap if r²SCAN gives it over 0.3 eV at its one k-point. The others are averaged in, and the mean is unsound if they are the majority.", "By our own rule, a cell is partly crystallised if its cations' strongest Bragg peak is over half a perfect crystal's. Glassy ones have 0.15 to 0.4 of it, and some lie between.", "The hybrid's gaps of these glasses can miss those of real films by about 2 eV either way. Silica's is 9.9 eV against a measured 8.9 (Afanas'ev and Stesmans, 2000)."], "percent_of_stacks_with_a_gap": 80.0, "channel_gap_ev": 0.881, "values": {"electron_barrier_ev": 3.029, "hole_barrier_ev": 4.23, "insulator_gap_ev": 8.14, "density_g_cm3": 2.423, "optical_permittivity": 2.313}, "standard_errors_of_sampling": {"electron_barrier_ev": 0.147, "hole_barrier_ev": 0.133, "insulator_gap_ev": 0.098, "density_g_cm3": 0.053, "optical_permittivity": 0.035}, "standard_deviation_between_stacks_ev": 0.408, "with_the_glass_edges_from": {"r2scan": {"electron_barrier_ev": 2.048, "hole_barrier_ev": 1.89}, "hse06": {"electron_barrier_ev": 2.29, "hole_barrier_ev": 2.756}, "dielectric_dependent_pbe0_at_rest": {"electron_barrier_ev": 3.193, "hole_barrier_ev": 4.369}}, "partly_crystallised_but_counted_with_the_rest": {"stacks": "0 of 10", "cells_of_the_glass": "0 of 6"}, "definitions": "The barrier for holes is the channel's valence edge less the insulator's, and that for electrons is the insulator's conduction edge less the channel's. By our own rule, the glass's valence edge passes over one filled level for every 20 anions, which in oxides usually puts it 0.2 to 0.7 eV under the highest, and with nitrogen can put it further. Its conduction edge passes over up to as many empty levels that are spread over fewer than ten atoms.", "run_times": ["r²SCAN and HSE06 on the channel's crystal in our DFT code (8 atoms): 40 s on 16 vCPUs (AMD EPYC).", "melt, quench and vibrations of the glass with PET-MAD, 6 runs (116 atoms): 2,317 to 2,415 s each on 4 vCPUs (AMD EPYC).", "r²SCAN relaxation of the glass in our DFT code, 6 runs (116 atoms): 118 to 211 s each on 16 vCPUs (AMD EPYC, Intel Xeon).", "levels of the glass in our DFT code, once with HSE06 and twice with dielectric-dependent PBE0, 6 runs (116 atoms): 167 to 314 s each on 16 vCPUs (AMD EPYC, Intel Xeon).", "melt and quench of the insulator on the channel with PET-MAD, 10 runs (239 atoms): 990 to 1,347 s each on 16 vCPUs (AMD EPYC).", "r²SCAN relaxation of the stack in our DFT code, 10 runs (239 atoms): 164 to 600 s each on 16 vCPUs (AMD EPYC, Intel Xeon)."]}